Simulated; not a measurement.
{"material": "amorphous SiO₂/largely crystalline HfO₂ with an oxide layer of 50% Pr and 50% W", "family": "dipole layers between amorphous silica and largely crystalline hafnia", "design": {"dopant": "Pr", "codopant": "W", "share": 50}, "added_cations_1e14_per_cm2": {"Pr": 3.63, "W": 3.63}, "method": "Learned potentials made this structure. NEP89 quenched the two films, and PET-MAD relaxed them, and then, with every mass set to 25 u, melted the middle of the stack at 5000 K, held it at 3200 K for 4.5 ps, cooled it to 1400 K in 9 ps and then to 100 K, and relaxed it. r²SCAN in our DFT code at 500 eV (PAW, Γ point, dipole correction) then relaxed it for up to 12 steps, towards 0.12 eV/Å. Atoms tagged 0 stayed where the potentials put them, and those tagged 2 moved as one body. The undoped stacks' and crystalline oxides' values were calculated beforehand in our DFT code, with the same PAW files. A threshold shift is the vacuum step of a blank, which is the same stack with a layer of HfO₂, less this stack's. The learned potential is poor for open 4f shells, so it melted La in place of Pr, and only the DFT relaxation tells the two apart. There Pr is trivalent, with its 4f electrons held in the core, so their levels are left out of the gap.", "check_against_measurements": "This method missed its check: for six elements, differences between mean shifts were 0.32 V off, where 0.25 was allowed and predicting no change gives 0.44. That supports a large change's direction, and not its size. The other quantities are unchecked. No measured shift was compared for Pr. No measured shift was compared for W.", "limits": "There is no silicon channel, gate metal or fixed charge, and the layer was put at the interface by hand. The potentials have no explicit long-range electrostatics. PET-MAD's energies favour large dipoles more than r²SCAN's do, so it probably exaggerates differences between layers. The slab's free faces can set its gap. The melt's height is fixed by an assumed volume for each oxide, which the added thickness mostly repeats.", "note": "This is one small glass. Its step scatters from glass to glass by 0.6 to 1.2 V, depending on the layer, so only the mean of many is a prediction. A state's shares are as our DFT code divides it among the atoms, and another division would give other shares.", "caution": "Some of these results are doubtful; see the notes after them.", "zero_of_the_shifts": "The blank only adds HfO₂ to HfO₂, which should shift nothing, yet its vacuum step lies 0.26 ± 0.05 V from that of the stack with no layer, for an unknown cause. So the zero of these shifts is unsure by about that much, and those from the blank were mostly more negative than the measured ones.", "threshold_shift_of_all_cells_V": {"mean": -0.408, "standard_error": 0.081, "cells": 127, "mean_from_the_stack_with_no_layer": -0.145}, "r2SCAN": {"vacuum_step_hafnia_less_silica_eV": -0.898, "slab_gap_eV": 3.528, "highest_filled_state_shares": {"O": 0.96, "Si": 0.0, "Hf": 0.04, "Pr": 0.0, "W": 0.0}, "lowest_empty_state_shares": {"O": 0.4, "Si": 0.0, "Hf": 0.05, "Pr": 0.03, "W": 0.52}, "threshold_shift_V": -0.484, "largest_force_left_eV_per_angstrom": 0.079, "dopants": {"Pr": {"effective_coordination_number": 6.18, "oxygen_bond_angstrom": 2.467, "share_of_its_oxygens_on_Si": 0.18, "share_of_its_oxygens_on_Hf": 0.36}, "W": {"effective_coordination_number": 4.32, "oxygen_bond_angstrom": 1.819, "share_of_its_oxygens_on_Si": 0.05, "share_of_its_oxygens_on_Hf": 0.42}}, "Si_O_Si_bridges": 46, "oxygens_on_one_Si": 4, "O_O_bonds": 0}, "structure_from_the_learned_potentials": {"cell_angstrom": [10.5, 10.5, 30.0], "elements": "O O O O O O O O Si O Si O O O Si O Si O O Si O Si O O Si Si Si O O O Si O O O Si O Si O O O Si O O O O O O O O Si Si Si Si O Si O O O O Si O O Si O Si O Si O O O Si Si Hf O O Hf Hf O O O O Hf O O O O O Hf O Hf O O O O Hf O O Hf O Hf O Hf O O O O O O Hf O O O O Hf Hf Hf O Hf O O Hf O O O Hf O Hf O O O Hf Hf O O Hf O Hf O O O Hf O Hf O O O Pr O W O O Pr W O O O O O O O W O Pr O W Pr O O O O", "tags": "00101010110110110010100000011110010101010110100010100010111100111010101121212222121221211112112121121212221122221211212211212212212211211112121111111111111111111111111111", "positions_angstrom": [[5.346, 7.885, 5.466], [6.791, 5.822, 5.867], [7.378, 0.658, 12.833], [0.037, 2.566, 6.682], [6.446, 7.582, 9.743], [3.437, 4.273, 8.101], [9.837, 5.07, 9.808], [1.665, 0.792, 5.714], [3.967, 9.201, 11.501], [7.449, 1.784, 10.261], [1.586, 2.216, 6.476], [7.586, 3.269, 12.313], [0.894, 9.357, 10.468], [2.336, 8.826, 7.212], [8.1, 0.591, 9.385], [1.761, 3.415, 9.961], [7.77, 0.373, 6.315], [4.191, 5.452, 5.843], [5.923, 5.192, 12.242], [1.474, 7.513, 7.689], [5.402, 1.839, 11.981], [8.383, 5.905, 6.136], [7.542, 0.557, 7.91], [5.347, 9.317, 7.663], [9.937, 8.491, 5.926], [5.214, 8.133, 8.777], [2.143, 9.734, 5.851], [0.697, 3.834, 12.521], [4.973, 9.378, 12.724], [4.275, 8.715, 9.942], [0.029, 0.128, 10.898], [5.153, 6.782, 7.862], [8.458, 3.424, 8.002], [2.986, 2.662, 12.093], [2.932, 2.97, 8.916], [3.407, 0.225, 11.219], [5.375, 6.476, 6.265], [2.914, 7.249, 16.073], [8.534, 5.994, 7.761], [2.745, 8.143, 11.784], [9.028, 3.075, 6.504], [3.313, 4.277, 16.527], [7.309, 4.728, 9.99], [8.937, 9.77, 6.016], [0.572, 6.804, 11.53], [9.098, 7.178, 5.39], [3.725, 9.862, 5.41], [1.899, 6.135, 6.909], [9.697, 0.593, 9.568], [8.52, 4.809, 8.872], [7.612, 8.277, 10.578], [2.922, 4.879, 6.67], [5.168, 9.394, 6.034], [10.449, 7.977, 7.381], [8.262, 9.738, 12.926], [0.84, 8.941, 5.147], [7.526, 9.794, 10.097], [0.814, 1.426, 11.381], [9.611, 10.14, 12.141], [1.453, 2.908, 11.484], [6.382, 10.398, 5.601], [2.355, 1.893, 7.863], [1.518, 7.894, 10.758], [4.155, 2.304, 9.735], [7.014, 1.856, 11.795], [8.192, 1.866, 5.807], [3.977, 1.712, 11.225], [2.261, 3.598, 5.878], [1.772, 7.272, 9.268], [8.988, 4.465, 5.652], [9.691, 6.232, 10.949], [7.383, 4.729, 11.619], [3.958, 2.406, 24.428], [8.692, 0.659, 16.666], [2.669, 4.159, 24.798], [8.262, 9.845, 20.741], [1.293, 4.158, 23.328], [0.171, 9.408, 23.031], [7.95, 5.901, 22.837], [7.945, 9.403, 22.836], [6.782, 7.368, 21.093], [3.955, 9.406, 24.428], [6.786, 4.213, 21.123], [5.424, 5.907, 23.03], [5.109, 7.656, 24.849], [6.69, 0.678, 21.215], [2.697, 9.406, 22.845], [5.381, 6.974, 19.642], [5.973, 2.16, 18.984], [5.657, 0.142, 18.532], [3.88, 7.729, 20.753], [7.915, 7.655, 24.789], [0.969, 5.429, 16.415], [3.728, 0.158, 19.495], [1.292, 7.659, 23.33], [9.339, 8.193, 20.515], [2.664, 0.656, 24.799], [2.735, 9.402, 20.78], [4.378, 5.215, 20.07], [3.961, 5.906, 24.426], [9.244, 1.091, 20.62], [6.544, 4.158, 23.323], [1.985, 6.268, 18.846], [10.355, 7.659, 24.853], [5.111, 4.157, 24.85], [2.667, 7.659, 24.801], [9.936, 2.899, 15.702], [1.469, 4.2, 21.187], [9.203, 9.406, 24.42], [2.7, 5.91, 22.844], [0.173, 2.408, 23.032], [5.419, 9.408, 23.033], [1.458, 0.667, 21.168], [9.205, 2.407, 24.421], [8.591, 6.258, 17.5], [0.308, 7.62, 19.375], [5.107, 0.657, 24.852], [1.941, 0.682, 18.443], [7.914, 0.659, 24.785], [10.354, 0.657, 24.849], [2.699, 5.797, 20.786], [1.49, 9.294, 19.19], [7.916, 4.16, 24.798], [7.578, 8.451, 12.198], [6.536, 0.658, 23.32], [7.947, 2.415, 22.837], [9.356, 9.298, 16.215], [0.176, 5.909, 23.036], [10.358, 4.156, 24.851], [7.467, 9.989, 18.973], [1.29, 0.658, 23.328], [9.205, 5.905, 24.423], [0.663, 10.445, 17.01], [9.642, 5.917, 19.245], [6.539, 7.658, 23.319], [5.235, 8.596, 18.482], [0.328, 2.494, 20.701], [7.758, 7.817, 16.556], [1.442, 7.57, 21.176], [2.699, 2.404, 22.846], [8.185, 5.658, 20.729], [5.421, 2.408, 23.032], [7.543, 2.428, 20.442], [7.101, 5.9, 18.886], [9.221, 3.773, 20.774], [8.627, 5.668, 12.067], [5.235, 0.65, 14.439], [8.046, 4.587, 16.663], [2.584, 5.859, 17.087], [8.431, 2.718, 18.461], [8.32, 9.452, 14.481], [5.285, 7.997, 16.242], [8.487, 2.476, 16.676], [4.812, 3.143, 14.314], [4.606, 6.196, 17.713], [6.832, 2.436, 15.953], [5.63, 10.402, 16.557], [3.241, 5.321, 13.623], [1.683, 1.331, 14.363], [3.372, 9.634, 14.964], [4.896, 4.819, 13.777], [2.916, 0.962, 16.758], [5.669, 4.072, 17.546], [0.502, 9.285, 14.915], [1.838, 10.442, 15.431], [1.392, 3.724, 14.673], [1.049, 2.341, 18.9], [10.115, 7.828, 17.471], [5.615, 5.734, 15.099], [8.98, 7.505, 10.224]]}, "structure_after_r2SCAN": {"cell_angstrom": [10.5, 10.5, 30.0], "elements": "O O O O O O O O Si O Si O O O Si O Si O O Si O Si O O Si Si Si O O O Si O O O Si O Si O O O Si O O O O O O O O Si Si Si Si O Si O O O O Si O O Si O Si O Si O O O Si Si Hf O O Hf Hf O O O O Hf O O O O O Hf O Hf O O O O Hf O O Hf O Hf O Hf O O O O O O Hf O O O O Hf Hf Hf O Hf O O Hf O O O Hf O Hf O O O Hf Hf O O Hf O Hf O O O Hf O Hf O O O Pr O W O O Pr W O O O O O O O W O Pr O W Pr O O O O", "tags": "00101010110110110010100000011110010101010110100010100010111100111010101121212222121221211112112121121212221122221211212211212212212211211112121111111111111111111111111111", "positions_angstrom": [[5.346, 7.885, 5.466], [6.791, 5.822, 5.867], [7.385, 0.632, 12.827], [0.037, 2.566, 6.682], [6.428, 7.568, 9.749], [3.437, 4.273, 8.101], [9.836, 5.061, 9.806], [1.665, 0.792, 5.714], [3.979, 9.176, 11.484], [7.504, 1.761, 10.268], [1.586, 2.216, 6.476], [7.592, 3.255, 12.305], [0.927, 9.336, 10.463], [2.336, 8.826, 7.212], [8.115, 0.561, 9.379], [1.769, 3.439, 9.95], [7.77, 0.373, 6.315], [4.191, 5.452, 5.843], [5.877, 5.12, 12.194], [1.474, 7.513, 7.689], [5.418, 1.797, 11.931], [8.383, 5.905, 6.136], [7.542, 0.557, 7.91], [5.347, 9.317, 7.663], [9.937, 8.491, 5.926], [5.214, 8.133, 8.777], [2.143, 9.734, 5.851], [0.683, 3.787, 12.504], [5.038, 9.34, 12.659], [4.261, 8.732, 9.912], [0.045, 0.103, 10.86], [5.153, 6.782, 7.862], [8.458, 3.424, 8.002], [2.982, 2.641, 12.07], [2.932, 2.97, 8.916], [3.4, 0.201, 11.253], [5.375, 6.476, 6.265], [2.974, 7.057, 15.963], [8.534, 5.994, 7.761], [2.77, 8.103, 11.768], [9.028, 3.075, 6.504], [3.437, 4.06, 16.424], [7.303, 4.716, 9.975], [8.937, 9.77, 6.016], [0.558, 6.801, 11.525], [9.098, 7.178, 5.39], [3.725, 9.862, 5.41], [1.899, 6.135, 6.909], [9.713, 0.522, 9.515], [8.52, 4.809, 8.872], [7.609, 8.258, 10.564], [2.922, 4.879, 6.67], [5.168, 9.394, 6.034], [10.449, 7.977, 7.381], [8.274, 9.714, 12.895], [0.84, 8.941, 5.147], [7.516, 9.77, 10.075], [0.825, 1.414, 11.298], [9.61, 10.136, 12.099], [1.449, 2.896, 11.453], [6.382, 10.398, 5.601], [2.355, 1.893, 7.863], [1.53, 7.868, 10.758], [4.144, 2.273, 9.721], [7.03, 1.836, 11.79], [8.192, 1.866, 5.807], [3.975, 1.684, 11.213], [2.261, 3.598, 5.878], [1.771, 7.251, 9.262], [8.988, 4.465, 5.652], [9.679, 6.224, 10.946], [7.361, 4.711, 11.605], [4.04, 2.145, 24.271], [8.766, 0.477, 16.6], [2.751, 3.898, 24.641], [8.354, 9.603, 20.587], [1.375, 3.897, 23.171], [0.253, 9.148, 22.875], [8.033, 5.641, 22.681], [8.027, 9.142, 22.68], [6.871, 7.118, 20.947], [4.037, 9.145, 24.272], [6.856, 3.958, 20.972], [5.506, 5.646, 22.873], [5.191, 7.396, 24.692], [6.765, 0.412, 21.05], [2.779, 9.146, 22.689], [5.447, 6.736, 19.523], [6.04, 1.922, 18.862], [5.749, -0.092, 18.425], [3.949, 7.465, 20.625], [7.997, 7.394, 24.633], [1.072, 5.182, 16.292], [3.79, -0.095, 19.333], [1.374, 7.398, 23.173], [9.437, 7.967, 20.374], [2.746, 0.396, 24.643], [2.798, 9.144, 20.619], [4.445, 4.945, 19.894], [4.043, 5.645, 24.269], [9.326, 0.846, 20.461], [6.626, 3.897, 23.166], [2.048, 6.026, 18.71], [10.438, 7.398, 24.696], [5.193, 3.896, 24.694], [2.749, 7.398, 24.644], [9.955, 2.713, 15.568], [1.553, 3.941, 21.032], [9.286, 9.145, 24.264], [2.783, 5.649, 22.688], [0.255, 2.148, 22.875], [5.502, 9.148, 22.876], [1.533, 0.406, 21.006], [9.287, 2.147, 24.265], [8.62, 6.037, 17.346], [0.375, 7.369, 19.22], [5.189, 0.397, 24.696], [2.008, 0.435, 18.296], [7.996, 0.398, 24.629], [10.436, 0.397, 24.693], [2.774, 5.536, 20.634], [1.563, 9.033, 19.028], [7.998, 3.899, 24.642], [7.593, 8.421, 12.178], [6.619, 0.398, 23.164], [8.029, 2.155, 22.681], [9.401, 9.106, 16.12], [0.258, 5.649, 22.88], [10.44, 3.895, 24.695], [7.577, 9.74, 18.813], [1.372, 0.397, 23.171], [9.287, 5.645, 24.267], [0.718, 10.194, 16.873], [9.688, 5.682, 19.091], [6.621, 7.397, 23.163], [5.331, 8.37, 18.397], [0.411, 2.246, 20.55], [7.773, 7.586, 16.412], [1.508, 7.307, 21.021], [2.781, 2.144, 22.689], [8.26, 5.39, 20.578], [5.503, 2.148, 22.876], [7.619, 2.183, 20.297], [7.146, 5.634, 18.744], [9.304, 3.529, 20.639], [8.595, 5.668, 12.048], [5.266, 0.563, 14.402], [8.046, 4.374, 16.509], [2.682, 5.644, 16.961], [8.483, 2.556, 18.331], [8.325, 9.396, 14.44], [5.318, 7.816, 16.141], [8.516, 2.279, 16.545], [4.822, 2.974, 14.234], [4.648, 6.011, 17.604], [6.843, 2.197, 15.844], [5.674, 10.178, 16.465], [3.215, 5.161, 13.63], [1.696, 1.123, 14.22], [3.423, 9.44, 14.841], [4.876, 4.665, 13.73], [2.932, 0.772, 16.588], [5.752, 3.879, 17.495], [0.515, 9.07, 14.772], [1.867, 10.218, 15.275], [1.455, 3.5, 14.625], [1.123, 2.096, 18.75], [10.142, 7.604, 17.337], [5.636, 5.568, 15.037], [8.975, 7.489, 10.194]]}, "notes_on_the_results": {"known_limit": "Where our DFT code holds a lanthanide's 4f shell in the core, it uses pslibrary's PAW files with an added f projector. That projector was set by agreement with VASP, so a repeat in VASP isn't wholly independent. "}, "run_times": ["melt and quench of 2 cells with the learned potential PET-MAD, 64 runs (170 atoms): 2,576 to 5,684 s each on 4 vCPUs (AMD EPYC, Intel Xeon).", "r²SCAN relaxation in our DFT code, 128 runs (170 atoms): 158 to 1,750 s each on 16 vCPUs (AMD EPYC, Intel Xeon).", "HSE06 single point in our DFT code, 4 runs (170 atoms): 580 to 999 s each on 16 vCPUs (AMD EPYC, Intel Xeon)."]}